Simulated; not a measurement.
{"formula": "Ag2CuPt2O6", "space_group": "C2/m", "property": "a calculation that gave no result", "of": {"calculation": "magnetocrystalline anisotropy", "settings": {"functional": "r2SCAN", "self-consistent": false}}, "method": {"name": "magnetocrystalline anisotropy, for the crystal as relaxed in r²SCAN+U (U = 3 eV on Cu)", "program": "dft"}, "notes": ["The remaining notes are on the crystal's structure and ground state.", "In our tests on ten oxides and oxychlorides of divalent Cu, the gap in r²SCAN with a U missed measured ones by 0.4 eV on average, and was from 1.0 too narrow to 0.4 too wide.", "r²SCAN+U can choose the wrong magnetic order, or give one to a crystal that really has none.", "Where Cu is beyond divalent, the gap and the moments can be false: r²SCAN with a U gave both to LaCuO₃, whose films are paramagnetic metals (Wang et al., arXiv:2504.07369, 2025)."], "caution": "The crystal's structure or ground state is in some doubt; see the notes after the results.", "structure": {"cell": {"a": 5.282, "b": 9.397, "c": 7.062, "beta": 118.5}, "sites": [["Ag", "4g", 0, 0.3217, 0], ["Cu", "2c", 0, 0, 0.5], ["Pt", "4h", 0, 0.3361, 0.5], ["O", "4i", 0.2324, 0, 0.3466], ["O", "8j", 0.275, 0.1743, 0.6639]], "relaxed_in": "r²SCAN+U (U = 3 eV on Cu)", "starting_structure": "a calculated one from the Alexandria database"}, "ground_state": {"method": "r²SCAN+U", "program": "dft", "energy_above_hull_meV_per_atom": 12, "magnetic_order": "antiferromagnetic"}, "notes_on_the_results": {"notes": ["The anisotropy is not settled, since second variation couldn't be solved, and self-consistent runs alone aren't made for an order of so low a symmetry. The finest k-mesh has 60 points, with a smearing of 0.05 eV.", "The remaining notes are on the crystal's structure and ground state.", "The crystal's relaxation moved far from the starting structure."]}, "run_times": {"this_calculation": ["r²SCAN single point with force-theorem magnetic anisotropy, stopped by an error (22 atoms, 45 k-points, spin-polarised): 71 s on 16 vCPUs (AMD EPYC).", "r²SCAN single point, 2 runs (22 atoms, spin-polarised): 25 s (45 k-points) and 34 s (60 k-points) on 16 vCPUs (AMD EPYC).", "pymatgen, Ewald sums of magnetic dipoles: 1 s on 4 vCPUs (AMD EPYC).", "Together these used 35 vCPU-minutes."]}}